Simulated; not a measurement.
{"formula": "K2NaIrH6", "space_group": "Fm-3m", "property": "orbital make-up of the electronic states", "method": {"name": "r²SCAN, with Löwdin's projections of the states", "program": "our DFT code", "known_error": "In our tests on 61 crystals, our DFT code and VASP agreed within 0.05 eV on a centre and 1 point on a share nine times in ten, but another choice of orbitals often changes a share by 10 to 60% of itself, and typically moves a centre by 0.1 eV, or by 0.3 for an early metal's d and 0.7 for a metal's p."}, "notes": ["Our DFT code projects the states on free atoms' orbitals, made orthogonal by Löwdin's method, and our own script averages over energy, so counts and shares are approximate.", "A shell's centre is the mean energy of the middle 80% of its filled states, over all its element's atoms, and its marks are the means around their 10% and 90% points. Its count includes its share of the bonds, so a formally empty shell has one too.", "Energies are from the valence-band top, and states are counted down to −12 eV, or −17 for K 3p. A shell may have gaps between its marks, so its centre is a mean and needn't be a level. Weight in a distant band can pull a mark far out, and the centre too.", "The shares of the highest filled and the lowest empty state are means over any states that are degenerate with them. Those within 0.3 eV can differ, since a flatter band nearby can outweigh that state.", "These states are calculated without spin–orbit coupling, which would split Ir 5d.", "The remaining notes are on the crystal's structure and ground state.", "The gap in r²SCAN is typically 20 to 30% too narrow, by our tests.", "With spin–orbit coupling a gap in r²SCAN is usually too narrow, so it needn't be nearer the real one than the gap without."], "caution": "Some of these results are doubtful; see the notes after them.", "values": {"filled_shells": {"K 3p": {"electrons_per_atom": 6.0, "centre_eV": -12.51, "lower_mark_eV": -12.6, "upper_mark_eV": -12.4}, "Ir 5d": {"electrons_per_atom": 8.1, "centre_eV": -0.93, "lower_mark_eV": -3.9, "upper_mark_eV": 0.0}, "H 1s": {"electrons_per_atom": 1.3, "centre_eV": -2.32, "lower_mark_eV": -4.9, "upper_mark_eV": -1.1}}, "shares_within_0.3_eV_of_the_valence_band_top_percent": {"Ir 5d": 97, "H 1s": 1, "the rest": 3}, "shares_within_0.3_eV_of_the_conduction_band_bottom_percent": {"Ir 5d": 29, "H 1s": 16, "the rest": 55}, "shares_of_the_highest_filled_state_percent": {"Ir 5d": 98, "the rest": 2}, "shares_of_the_lowest_empty_state_percent": {"Ir 5d": 30, "H 1s": 13, "the rest": 57}}, "structure": {"cell": {"a": 8.021}, "sites": [["K", "8c", 0.25, 0.25, 0.25], ["Na", "4a", 0, 0, 0], ["Ir", "4b", 0.5, 0.5, 0.5], ["H", "24e", 0.2903, 0, 0]], "relaxed_in": "r²SCAN", "starting_structure": "a calculated one from the Alexandria database"}, "ground_state": {"method": "r²SCAN", "program": "our DFT code", "energy_above_hull_meV_per_atom": 4, "magnetic_order": "none"}, "notes_on_the_results": {"notes": ["The highest energy at which K 3p holds most of the states is −12.36 eV, and the next band begins 6.50 eV above that.", "The rest of the states lies in shells that aren't named, such as most elements' outer s, or in no orbital, as between the atoms. At the conduction-band bottom it is so large that the named shells are a poor description. Most metals' empty p shells aren't projected on, so their neighbours' counts and shares take in part of that weight."]}, "run_times": {"this_property": ["Our DFT code, r²SCAN single point with density of states (10 atoms, 6×6×6 k-mesh, 12×12×12 k-mesh for the density of states): 5 s on 16 vCPUs (Intel Xeon)."]}}